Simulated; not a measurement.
{"formula": "Bi2O3", "space_group": "Pccn", "property": "surface energy and band edges", "of": {"face": "(1 1 0)", "termination": "BiO, with BiO at 1.18 Å and 2 O at 1.54 Å beneath it as cut"}, "method": {"name": "r²SCAN on a slab, with HSE06 for the band edges that are marked so", "program": "dft", "known_error": "In our tests on ten faces, ionisation energies were on average 0.4 eV off in HSE06 and 0.8 in r²SCAN, and up to 1.1 and 1.7 too low (MgO), and seven faces' affinities 0.3 and 0.4 eV off on average, and up to 0.9 and 1.2; the surface energy is untested."}, "notes": ["Those differ slightly, which adds to the error of any difference between the runs, and can by itself fail a check.", "The cut breaks 5.2 Bi–O (2.48 Å) bonds per nm², for the two new faces together.", "The slab is bare and stoichiometric. A learned potential (PET-OMat) chose its cut and starting positions, from which r²SCAN relaxed it, with its middle held. A reconstruction may have been missed."], "structure": {"cell": {"a": 5.118, "b": 12.689, "c": 5.602}, "sites": [["Bi", "8e", 0.0418, 0.1261, 0.1823], ["O", "4c", 0.25, 0.25, 0.4902], ["O", "8e", 0.1256, 0.0575, 0.8343]], "relaxed_in": "r²SCAN", "starting_structure": "a measured one from the Crystallography Open Database", "slab": {"atoms": 100, "thickness_A": 23.7, "surface_cell": {"a": 5.6, "b": 13.68, "gamma": 90.0}}}, "values": {"surface_energy_J_per_m2": 0.2, "ionisation_energy_eV": 5.29, "electron_affinity_eV": 2.59, "ionisation_energy_hse06_eV": 5.69, "electron_affinity_hse06_eV": 2.42, "gap_at_face_eV": 2.7, "tensile_surface_stress_averaged_over_directions_N_per_m": 0.0, "outer_atoms_move_out_from_slab_middle_A": {"O": -0.01, "Bi": -0.04}}, "ground_state": {"method": "r²SCAN", "program": "dft", "energy_above_hull_meV_per_atom": 0, "magnetic_order": "none"}, "notes_on_the_results": {"notes": ["The values leave out spin–orbit coupling, which takes the crystal's gap from 2.70 to 2.61 eV, and can move both band edges.", "The remaining notes are on the crystal's structure and ground state.", "Without spin–orbit coupling, a wide gap in r²SCAN of an oxide of Bi is typically within about 10% of the measured edge of absorption."]}, "run_times": {"this_property": ["The learned potential PET-OMat, first guess at the structure, which DFT may not use (20 atoms): 9 s on 4 vCPUs (AMD EPYC).", "The learned potential PET-OMat, screening and relaxations of candidate slabs, 3 runs (at most 128 atoms): from 48 s (1 face) to 13 min (14 faces) on 16 vCPUs (AMD EPYC), summing to 16 min.", "r²SCAN relaxation in a fixed cell, 6 runs (cell with vacuum): from 6 s (20 atoms, 12 k-points, 5 steps) to 64 s (100 atoms, 6 k-points, 5 steps) on 16 vCPUs, summing to 2.9 min.", "r²SCAN single point, 5 runs (cell with vacuum): from 14 s (40 atoms, 16 k-points) to 57 s (100 atoms, 8 k-points) on 16 vCPUs, summing to 2.3 min.", "r²SCAN single point, 7 runs: from 11 s (20 atoms, 9 k-points, cell with vacuum) to 31 s (60 atoms, 3 k-points, cell with vacuum) on 4 vCPUs (AMD EPYC), summing to 2.1 min.", "r²SCAN single point with band energies, 3 runs (cell with vacuum): from 49 s (40 atoms, 16 k-points, bands at 28 k-points) to 2.2 min (100 atoms, 8 k-points, bands at 18 k-points) on 16 vCPUs, summing to 4.6 min.", "r²SCAN single point with band energies, 2 runs (20 atoms, 24 k-points, bands at 1 k-point): 12 to 13 s each on 4 vCPUs (AMD EPYC).", "HSE06 single point (20 atoms, 24 k-points): 26 s on 16 vCPUs (Intel Xeon).", "HSE06 single point, 3 runs (cell with vacuum): from 75 s (20 atoms, 9 k-points) to 57 min (60 atoms, 3 k-points) on 16 vCPUs, summing to 63 min.", "Together these used 24 vCPU-hours.", "These runs were for 3 cuts of its faces together."]}}